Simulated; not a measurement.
{"formula": "In2Te3", "space_group": "R-3m", "property": "relaxed structure and formation energy", "method": {"name": "r²SCAN+rVV10", "program": "dft", "known_error": "On layered crystals in our tests, it missed measured formation enthalpies by 0.08 eV per atom and volumes by 1.9% on average. Its competing phases and elements may have used any of our builds. Put on one zero, their energies agreed within 0.13 meV per atom in nine of ten, but about one magnetic run in fifty ended in another state."}, "notes": ["A learned potential took the relaxation's first steps, and DFT finished it. No distortion of lower symmetry was looked for, except any that an order of spins or orbitals brings, so the crystal may be unstable against one.", "The values with spin–orbit coupling rest on a further run, with no atom moved. All the others leave it out.", "The hull is built from a list of measured and predicted phases of these elements, in the same method. Most of those were relaxed by a learned potential and then loosely by DFT, which in a few left the potential's cell as it was.", "The states at the Fermi level are averaged over about 0.1 eV.", "A label such as Te1 counts that element's sites, in the structure's order.", "The formation energy is relative to fcc In and trigonal Te.", "A real form can lie above another if it is made at high pressure or temperature. DFT can also misrank two forms, as r²SCAN puts rutile above anatase, and hcp Co above bcc."], "values": {"formation_energy_eV_per_atom": -0.37, "energy_above_hull_meV_per_atom": 50, "cohesive_energy_eV_per_atom": 2.93, "band_gap_eV": 0.0, "states_at_fermi_level_per_eV_per_atom": 0.22, "unenhanced_sommerfeld_coefficient_mJ_per_K2_per_mol_of_atoms": 0.51, "density_g_per_cm3": 6.57, "volume_Å3_per_atom": 30.94, "magnetic_order": "none", "formation_energy_with_spin_orbit_eV_per_atom": -0.369, "band_gap_with_spin_orbit_eV": 0.0, "states_at_fermi_level_with_spin_orbit_per_eV_per_atom": 0.24, "dimensions_of_bonding": 2, "is_polar": false, "nearest_neighbours_Å": {"In–Te": 2.88}, "neighbours": {"In": "6 Te (3 at 2.88 and 3 at 3.15 Å) [InTe₆ octahedron, angles 85 to 96°]", "Te1": "6 In at 3.15 Å", "Te2": "3 In at 2.88 Å"}, "lowest_mixture_of_other_formulas": [{"formula": "In7Te10", "space_group": "R32", "share_of_atoms": 0.907, "formation_energy_eV_per_atom": -0.424, "structure_is_from": "the Materials Project"}, {"formula": "In2Te5", "space_group": "I4/m", "share_of_atoms": 0.093, "formation_energy_eV_per_atom": -0.309, "structure_is_by_analogy": true}], "energy_above_that_mixture_meV_per_atom": 43}, "measured": ["Measured on In2Te3 (sphalerite, high-temperature, F-43m): band gap 1.0 eV (298 K, approximate).", "Measured on In2Te3 (high-temperature, sphalerite, F-43m): band gap 1.04 eV (298 K).", "Measured on In2Te3 (α, F-43m): band gap 1.12 eV (thermal gap, Hall effect).", "Measured on In2Te3 (F-43m): cohesive energy 2.72 eV per atom (heats of formation).", "Measured on In2Te3 (F-43m): density 5.8 g/cm³.", "Measured on In2Te3 (F-43m): density 5.75 g/cm³.", "Measured on In2Te3 (F-43m): formation enthalpy -45.8 kcal/mol (298 K).", "Measured on In2Te3 (F-43m): formation enthalpy -47 kcal/mol (298 K).", "Measured on In2Te3 (F-43m): formation enthalpy -47.4 kcal/mol (298 K, combustion calorimetry).", "Measured on In2Te3 (F-43m): volume 35.18 Å³/atom (diffraction)."], "structure": {"cell": {"a": 4.265, "c": 29.464}, "sites": [["In", "6c", 0, 0, 0.3998], ["Te", "3a", 0, 0, 0], ["Te", "6c", 0, 0, 0.2163]], "relaxed_in": "r²SCAN+rVV10", "before_relaxation": {"source": "a calculated one from the Materials Project", "space_group": "R-3m", "cell": {"a": 4.348, "c": 29.367}, "sites": [["In", "6c", 0, 0, 0.4007], ["Te", "3a", 0, 0, 0], ["Te", "6c", 0, 0, 0.2145]]}}, "notes_on_the_results": {"notes": ["Through its 6 Te, In shares edges with 9 In, and corners with 3 In (In–Te–In 180°).", "The strongest bonds, judged by their lengths, form layers, and the shortest contact between those is Te–Te at 3.82 Å.", "The crystal lies 50 meV per atom above another structure of this formula, one from our own calculations in space group Cc. That structure has a formation energy of −0.420 eV per atom and 36.0 Å³ per atom, and is listed with 10 atoms in its primitive cell. On its own mesh of k-points, that structure's gap is 1.0 eV in r²SCAN+rVV10 (a full calculation, which looks between those k-points, may find it up to 1 eV narrower, or closed).", "The relaxed crystal is itself among the listed phases, one from the Materials Project, and the Materials Project or the COD lists a sample in its space group.", "No moments survive from a start with parallel spins.", "It has no gap, as the valence and conduction bands overlap, by at least 0.67 eV.", "With spin–orbit coupling it has no gap, as the valence and conduction bands overlap by at least 0.66 eV. Without it there is none, as they overlap by at least 0.67 eV. The two overlaps come from different k-points, so a change in them needn't all be the coupling's."]}, "run_times": {"relaxation_and_ground_state": ["r²SCAN+rVV10 single point, 3 runs (5 atoms): from 5 s (64 k-points, spin-polarised) to 6 s (256 k-points, light settings) on 4 vCPUs, summing to 16 s.", "r²SCAN+rVV10 relaxation, 2 runs (5 atoms): 17 s (722 k-points, 6 steps) and 37 s (338 k-points, 7 steps) on 4 vCPUs (Intel Xeon).", "r²SCAN+rVV10 single point with band energies, 4 runs (5 atoms, 392 k-points): from 9 s (bands at 180 k-points) to 19 s (bands at 543 k-points) on 4 vCPUs, summing to 52 s.", "r²SCAN+rVV10 single point with density of states (5 atoms, 121 k-points, 968-point k-mesh for the density of states): 7 s on 4 vCPUs (Intel Xeon 6975P-C).", "r²SCAN+rVV10+SOC single point with density of states (5 atoms, 121 k-points, 968-point k-mesh for the density of states): 7 s on 16 vCPUs (AMD EPYC).", "r²SCAN+rVV10+SOC single point with band energies (5 atoms, 121 k-points, bands at 10 k-points): 7 s on 4 vCPUs (AMD EPYC).", "Together these used 11 vCPU-minutes."]}}